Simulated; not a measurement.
{"formula": "MoCr5", "space_group": "Cmmm", "property": "relaxed structure and formation energy", "method": {"name": "r²SCAN", "program": "dft", "known_error": "On magnetic metals in our tests, it missed measured formation enthalpies by 0.08 eV per atom and volumes by 2% on average. Its competing phases and elements may have used any of our builds. Put on one zero, their energies agreed within 0.13 meV per atom in nine of ten, but about one magnetic run in fifty ended in another state."}, "notes": ["A learned potential took the relaxation's first steps, and DFT finished it. No distortion of lower symmetry was looked for, except any that an order of spins or orbitals brings, so the crystal may be unstable against one.", "The hull is built from a list of measured and predicted phases of these elements, in the same method. Most of those were relaxed by a learned potential and then loosely by DFT, which in a few left the potential's cell as it was.", "In our tests the cohesive energies of 22 transition metals missed by 0.4 eV per atom on average, and a compound carries its elements' errors in proportion.", "The states at the Fermi level are averaged over about 0.1 eV.", "A label such as Cr1 counts that element's sites, in the structure's order.", "The formation energy is relative to bcc Mo and antiferromagnetic bcc Cr.", "Our list of phases has no other structure of this formula, so none was compared.", "r²SCAN puts the magnetic metals Cr, Fe and Co too low in energy beside many of their compounds, so one that has been made can seem unstable, most of all where that element is among its competing phases. In our tests, the formation energies of CoSb, Co₂P, Zr₂Co, HfCo₂, FeGe, FeSi and Cr₃Si lay about 0.1 to 0.2 eV per atom above measured ones, but those of Pt's alloys with Cr or Fe (CrPt₃, FePt, FePt₃ and Fe₃Pt) lay about as far below.", "r²SCAN can give a metal moments that are too large, or that the real one lacks, and can choose the wrong order.", "r²SCAN's large moments on Cr made several metals' volumes over 5% too large in our tests."], "structure": {"cell": {"a": 4.219, "b": 12.688, "c": 2.993}, "sites": [["Mo", "2a", 0, 0, 0], ["Cr", "2c", 0.5, 0, 0.5], ["Cr", "4i", 0, 0.3311, 0], ["Cr", "4j", 0, 0.1672, 0.5]], "relaxed_in": "r²SCAN", "before_relaxation": {"source": "a calculated one from the Alexandria database", "space_group": "Cmmm", "cell": {"a": 4.14, "b": 12.413, "c": 2.933}, "sites": [["Mo", "2a", 0, 0, 0], ["Cr", "2c", 0.5, 0, 0.5], ["Cr", "4i", 0, 0.3306, 0], ["Cr", "4j", 0, 0.1708, 0.5]]}}, "values": {"formation_energy_eV_per_atom": 0.08, "energy_above_hull_meV_per_atom": 80, "cohesive_energy_eV_per_atom": 3.76, "band_gap_eV": 0.0, "states_at_fermi_level_per_eV_per_atom": 0.19, "unenhanced_sommerfeld_coefficient_mJ_per_K2_per_mol_of_atoms": 0.45, "density_g_per_cm3": 7.38, "volume_Å3_per_atom": 13.35, "magnetic_order": "ferrimagnetic", "kind_of_order_is_decided_in_this_method": true, "net_moment_μB_per_formula_unit": 0.11, "dimensions_of_bonding": 3, "is_polar": false, "nearest_neighbours_Å": {"Cr–Cr": 2.56, "Mo–Cr": 2.59}, "neighbours": {"Mo": "12 Cr (4 at 2.59, 4 at 2.60 and 4 at 3.01 Å) and 2 Mo at 2.99 Å", "Cr1": "4 Mo at 2.59 Å and 10 Cr (4 at 2.61 and 6 at 2.99 Å)", "Cr2": "12 Cr (8 at 2.56 to 2.61 and 4 at 2.95 to 2.99 Å) and 2 Mo at 3.01 Å", "Cr3": "12 Cr (6 at 2.56 to 2.59 and 6 at 2.98 to 2.99 Å) and 2 Mo at 2.60 Å"}, "lowest_mixture_of_other_formulas": [{"formula": "Cr", "share_of_atoms": 0.833}, {"formula": "Mo", "share_of_atoms": 0.167}], "energy_above_that_mixture_meV_per_atom": 80}, "notes_on_the_results": {"notes": ["Its electrons could fill whole bands, but these overlap the next by at least 1.36 eV."]}, "run_times": {"relaxation_and_ground_state": ["The learned potential PET-OMat, first guess at the structure, which DFT may not use (6 atoms): 9 s on 4 vCPUs (Intel Xeon).", "r²SCAN single point, 5 runs (6 atoms, spin-polarised): from 42 s (120 k-points) to 99 s (432 k-points, light settings) on 4 vCPUs (Intel Xeon), summing to 5.7 min.", "r²SCAN relaxation (6 atoms, 486 k-points, 7 steps): 12 s on 4 vCPUs (AMD EPYC 9R45).", "r²SCAN relaxation, 4 runs (6 atoms, spin-polarised): from 6 s (432 k-points, 5 steps) to 19 s (432 k-points, 7 steps) on 16 vCPUs, summing to 56 s.", "r²SCAN single point, 40 runs: from 8 s (6 atoms, 1,188 k-points) to 84 s (12 atoms, 240 k-points, spin-polarised, light settings) on 4 vCPUs, summing to 20 min.", "r²SCAN single point, 13 runs (12 atoms, spin-polarised, light settings): from 11 s to 31 s (both of those: 240 k-points) on 16 vCPUs, summing to 4.4 min.", "r²SCAN single point with band energies (6 atoms, 1,080 k-points, bands at 432 k-points, spin-polarised): 15 s on 16 vCPUs (Intel Xeon).", "Together these used 3.2 vCPU-hours."]}}